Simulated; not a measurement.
{"formula": "Tl8Po3", "space_group": "C2/m", "property": "relaxed structure and formation energy", "method": {"name": "r²SCAN+rVV10", "program": "our DFT code", "known_error": "On compounds with a large volume per atom in our tests, it missed measured formation enthalpies by 0.06 eV per atom and volumes by 1.7% on average."}, "notes": ["The values with spin–orbit coupling rest on a further run, with no atom moved. All the others leave it out. In our tests on six compounds, our DFT code and VASP differed by 0.01 eV per atom on average in the coupling's effect on the formation energy.", "The hull is built from a list of measured and predicted phases of these elements, in the same method. Most of those were relaxed by a learned potential and then loosely by DFT, which in a few left the potential's cell as it was.", "Without spin–orbit coupling, which lowers free atoms of Tl, Pb, Bi and Po, the cohesive energy is too high.", "The density takes Po's mass number as 209.", "The states at the Fermi level are averaged over about 0.1 eV.", "A label such as Tl1 counts that element's sites, in the structure's order.", "Our list of phases has no other structure of this formula, so none was compared.", "Nearly all the compounds of Po from which the hull is built are copies of like elements' compounds, so a missing competing phase is likelier than usual.", "Polonium has no stable isotope, so this crystal is radioactive."], "structure": {"cell": {"a": 11.883, "b": 4.585, "c": 13.717, "beta": 107.89}, "sites": [["Tl", "4i", 0.1802, 0, 0.2717], ["Tl", "4i", 0.2687, 0, 0.9113], ["Tl", "4i", 0.3706, 0, 0.5411], ["Tl", "4i", 0.4571, 0, 0.179], ["Po", "2a", 0, 0, 0], ["Po", "4i", 0.0945, 0, 0.6491]], "relaxed_in": "r²SCAN+rVV10", "before_relaxation": {"source": "a guess, made by putting other elements into another crystal's structure, with its cell estimated from like compounds, by learned potentials and a fit to DFT's volumes", "space_group": "C2/m", "cell": {"a": 11.093, "b": 5.285, "c": 13.73, "beta": 108.3}, "sites": [["Tl", "4i", 0.1862, 0, 0.2667], ["Tl", "4i", 0.2701, 0, 0.9134], ["Tl", "4i", 0.3689, 0, 0.5477], ["Tl", "4i", 0.4587, 0, 0.1777], ["Po", "2a", 0, 0, 0], ["Po", "4i", 0.0867, 0, 0.6529]]}}, "values": {"formation_energy_eV_per_atom": -0.172, "energy_above_hull_meV_per_atom": 31, "cohesive_energy_eV_per_atom": 2.55, "band_gap_eV": 0.0, "states_at_fermi_level_per_eV_per_atom": 0.24, "unenhanced_sommerfeld_coefficient_mJ_per_K2_per_mol_of_atoms": 0.58, "density_g_per_cm3": 10.56, "volume_Å3_per_atom": 32.32, "magnetic_order": "none", "formation_energy_with_spin_orbit_eV_per_atom": -0.127, "band_gap_with_spin_orbit_eV": 0.0, "states_at_fermi_level_with_spin_orbit_per_eV_per_atom": 0.35, "dimensions_of_bonding": 3, "is_polar": false, "nearest_neighbours_Å": {"Tl–Po": 3.44, "Tl–Tl": 3.44}, "neighbours": {"Tl1": "4 Po (2 at 3.44, 1 at 3.68 and 1 at 3.74 Å) and 7 Tl at 3.44 to 3.69 Å", "Tl2": "7 Tl at 3.46 to 3.67 Å and 4 Po (2 at 3.50, 1 at 3.56 and 1 at 3.75 Å)", "Tl3": "4 Po (2 at 3.48 and 2 at 3.59 Å) and 7 Tl at 3.57 to 3.76 Å", "Tl4": "8 Tl at 3.44 to 3.88 Å and 4 Po (2 at 3.48 and 2 at 3.51 Å) [cuboctahedron]", "Po1": "12 Tl at 3.50 to 3.75 Å [cuboctahedron]", "Po2": "10 Tl at 3.44 to 3.74 Å"}, "lowest_mixture_of_other_formulas": [{"formula": "Tl3Po", "space_group": "Pm-3m", "share_of_atoms": 0.727, "formation_energy_eV_per_atom": -0.191, "structure_is_by_analogy": true}, {"formula": "Tl2Po", "space_group": "P31m", "share_of_atoms": 0.273, "formation_energy_eV_per_atom": -0.234, "structure_is_by_analogy": true}], "energy_above_that_mixture_meV_per_atom": 31}, "notes_on_the_results": {"notes": ["DFT reaches this structure both by itself and after a learned potential has taken the relaxation's first steps. No distortion of lower symmetry was looked for, except any that an order of spins or orbitals brings, so the crystal may be unstable against one.", "The formation energy is relative to hcp Tl and simple cubic Po.", "No moments survive from a start with parallel spins.", "Its electrons could fill whole bands, but these overlap the next by at least 1.34 eV."]}, "run_times": {"relaxation_and_ground_state": ["The learned potential PET-MAD, first guess at the structure, which DFT may not use (11 atoms): 24 s on 4 vCPUs (Intel Xeon).", "Our DFT code, r²SCAN+rVV10 single point, 2 runs (11 atoms, 30 k-points, spin-polarised): 82 to 85 s each on 4 vCPUs (Intel Xeon).", "Our DFT code, r²SCAN+rVV10 single point, 4 runs (11 atoms, 108 k-points, light settings): from 10 s to 25 s (spin-polarised) on 16 vCPUs (Intel Xeon), summing to 72 s.", "Our DFT code, r²SCAN+rVV10 relaxation, unconverged, 2 runs (11 atoms, 31 steps): 10 min (128 k-points) and 13 min (120 k-points) on 16 vCPUs (Intel Xeon).", "Our DFT code, r²SCAN+rVV10 relaxation, 6 runs (11 atoms): from 78 s (48 k-points, 7 steps) to 8.2 min (288 k-points, 14 steps) on 16 vCPUs (Intel Xeon), summing to 22 min.", "Our DFT code, r²SCAN+rVV10 single point with band energies (11 atoms, 144 k-points, bands at 182 k-points): 61 s on 16 vCPUs (Intel Xeon).", "Our DFT code, r²SCAN+rVV10 single point with density of states (11 atoms, 100 k-points, 800-point k-mesh for the density of states): 42 s on 16 vCPUs (Intel Xeon).", "Our DFT code, r²SCAN+rVV10+SOC single point with density of states (11 atoms, 100 k-points, 800-point k-mesh for the density of states): 5.1 min on 16 vCPUs (AMD EPYC).", "Together these used 15 vCPU-hours."]}}